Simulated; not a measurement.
{"formula": "CsRbWS4", "space_group": "P2_1/m", "property": "lattice thermal conductivity", "of": {"temperature_K": 600}, "method": {"name": "the phonons' Boltzmann equation with three-phonon, four-phonon and isotope scattering, and wave-like tunnelling between branches, on forces from r²SCAN+rVV10", "program": "The DFT code, phono3py 4.13 and FourPhonon 1.3, with our own scripts for the force constants", "known_error": "In our tests near 300 K, some in PBEsol, crystals that were too anharmonic for this method or had imaginary modes came out at 0.3 to 4 times the measured value."}, "notes": ["Cs and Rb are ordered here on sites with like surroundings, over which a real sample may mix them at random. The conductivity is the ordered model's. Scattering by disorder is left out, so the disordered alloy's may be several times lower, above all where it mixes unlike masses.", "An element's sites are numbered in the order in which the structure lists them.", "Wavevectors q are in the reciprocal axes of the conventional cell.", "The values leave out spin–orbit coupling.", "The remaining notes are on the crystal's structure and ground state.", "The gap in r²SCAN+rVV10 is typically 20 to 30% too narrow, by our tests."], "caution": "Some of these results are doubtful; see the notes after them.", "structure": {"cell": {"a": 6.677, "b": 7.062, "c": 10.007, "beta": 111.05}, "sites": [["Cs", "2e", 0.1163, 0.25, 0.3883], ["Rb", "2e", 0.2972, 0.25, 0.9892], ["W", "2e", 0.6596, 0.25, 0.7727], ["S", "2e", 0.8137, 0.25, 0.0086], ["S", "2e", 0.9044, 0.25, 0.674], ["S", "4f", 0.4567, -0.001, 0.7049]], "relaxed_in": "r²SCAN+rVV10", "starting_structure": "a calculated one from the Alexandria database"}, "values": {"conductivity_W_per_m_K": null}, "ground_state": {"method": "r²SCAN+rVV10", "program": "dft", "energy_above_hull_meV_per_atom": 5, "magnetic_order": "none"}, "notes_on_the_results": {"notes": ["The conductivity isn't settled, since at 600 K the calculated widths of its phonons are on average 15.6% of their frequencies, counting none as over 100%, and we trust this perturbation theory only up to 8%. Without four-phonon scattering, whose calculated rates are unsure once they are so high, the mean width would be 6.3%. The fitted force constants give no imaginary phonon.", "The solution itself came to 0.31 W/(m K), as a mean over directions. That and the figures below may be far off, and count as no values. In our tests, crystals that were too anharmonic mostly came out at 0.4 to 0.9 times their measured conductivities, but CuI at 4 times. The force constants were fitted to the forces in 100 randomly displaced supercells, with Born charges found by perturbation theory with r²SCAN.", "By direction, the solution came to 0.29 W/(m K) along a, 0.37 along b and 0.28 along c.", "The heat capacity is 1.28 MJ/(m³ K). In displacements as large as classical thermal motion's, the cubic forces are 25% of the harmonic ones. The strongest bonds set that figure, which says little of a loosely held atom. Over all the modes, most of which carry little heat, the phonons' widths are on average 15.6% of their frequencies, and would be 6.3% without four-phonon scattering. Four-phonon collisions make 25% of the scattering of those that carry the heat.", "Half of the heat is carried by phonons below 22 cm⁻¹, and nine tenths below 52, in a spectrum that reaches 494 and whose widest gap runs from 201 to 450. Half is carried by free paths of over 4.5 nm, in modes that hold 0.90% of the heat capacity. Half is carried by phonons that are faster than 1.4 km/s, and half by those that live longer than 2.8 ps. These medians follow whichever modes still carry the heat, so more scattering can raise them.", "By frequency, in steps of 10 cm⁻¹ from zero, the shares of the heat are 12, 35, 23, 15, 5, 3, 1 and 2%, with 5% above 80. By branch, counted from the lowest at each wavevector, the first 6 carry 25, 27, 23, 6, 4 and 2%, and the other 36 together 12%.", "These are the 8 modes with the largest shares of the heat on this mesh of 567 wavevectors, each with its number of equivalent wavevectors, its frequency, speed and lifetime, and their joint share: branch 3 at q = (1/9, 0, −1/9), ×2, 17 cm⁻¹, 2.8 km/s, 7.7 ps, 2.3%; branch 3 at q = (0, 1/9, 1/7), ×4, 19 cm⁻¹, 2.5 km/s, 5.9 ps, 2.3%; branch 2 at q = (0, 0, 1/7), ×2, 7 cm⁻¹, 1.3 km/s, 37 ps, 2.1%; branch 1 at q = (0, 0, 1/7), ×2, 7 cm⁻¹, 1.8 km/s, 19 ps, 2.0%; branch 3 at q = (1/9, 1/9, −1/9), ×4, 20 cm⁻¹, 2.4 km/s, 5.3 ps, 1.9%; branch 3 at q = (0, 0, 1/7), ×2, 14 cm⁻¹, 2.8 km/s, 7.2 ps, 1.9%; branch 3 at q = (0, 1/9, 0), ×2, 16 cm⁻¹, 3.0 km/s, 5.8 ps, 1.8%; branch 3 at q = (1/9, 1/9, 2/63), ×4, 19 cm⁻¹, 2.3 km/s, 4.8 ps, 1.5%. The modes nearest Γ also stand for the longer waves that the mesh misses, so their shares, and those of the lowest frequencies, depend on the mesh. The four-phonon rates are sampled at random, so the lifetime and share of a mode that is scattered mostly that way can be far off.", "It would be 31% higher without four-phonon scattering, the same with one isotope of each element, and the same by relaxation times, which treat every collision as resisting the flow. Tunnelling between modes gives 46% of it, or 0.14 W/(m K), which is left out of the shares of the heat above. Our own correction for the longest sound waves, which phono3py's mesh samples poorly, gives 7% of the conductivity. In grains of 100 nm, whose walls scatter every phonon, it is 0.30 W/(m K), or 97% as much. That includes 0.14 W/(m K) of tunnelling, which was calculated again with the walls' scattering added to the modes' widths. Of the heat in those grains, tunnelling aside, half is carried below 24 cm⁻¹ and nine tenths below 54, and the lowest three branches carry 74%. With tunnelling, the conductivity within such a grain is 0.28 W/(m K) along a, 0.36 along b and 0.26 along c. Tunnelling isn't calculated again for the mean values without four-phonon scattering and with one isotope of each element, but is held at 0.14 W/(m K).", "By the fitted force constants, the lowest optical mode at Γ is 32 cm⁻¹, moving the atoms mostly along b, with 44% of its kinetic energy on W, 29% on S (13% on S3 and 11% on S1), 15% on Cs and 13% on Rb; and the lowest mode of the waves that double the cell, at q = (1/2, 0, 1/2), is 19 cm⁻¹, moving the atoms mostly along b, with 40% of its kinetic energy on W, 29% on S (13% on S3 and 10% on S1), 20% on Cs and 12% on Rb. Under 40 cm⁻¹ the fit can be off by tens of cm⁻¹, and can hide a weak instability. A mode can be low because its atoms are heavy, so these shares needn't show which atom is held most loosely.", "At 600 K its phonons are strongly damped. Heat then also shifts their frequencies, which is left out, and can change the value by a third or more.", "A separate calculation of its harmonic spectrum, by frozen waves, found no imaginary mode at its own wavevectors."]}, "run_times": {"this_property": ["Drawing of randomly displaced supercells: 1 s on 4 vCPUs (Intel Xeon).", "r²SCAN+rVV10 single point, 104 runs: from 6 s (42 atoms, 6 k-points) to 54 s (70 atoms, 2×2×2 k-mesh) on 16 vCPUs, summing to 35 min.", "r²SCAN DFPT permittivity and Born charges with their ground state (14 atoms, 36 k-points, further k-points of its own for the field's response): 63 s on 16 vCPUs (Intel Xeon).", "phono3py and FourPhonon, phonon Boltzmann transport with three-phonon scattering and randomly sampled four-phonon processes, after a fit of force constants to given forces (14 atoms, 567 three-phonon q-points): 6.1 min on 16 vCPUs (AMD EPYC).", "Together these used 11 vCPU-hours."]}}